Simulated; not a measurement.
{"formula": "DyTlPo2", "space_group": "R-3m", "property": "refractive index and optical absorption", "method": {"name": "r²SCAN+rVV10 by independent particles, moved to HSE06's gap, without excitons, local fields, phonons or spin–orbit coupling", "program": "our DFT code", "known_error": "We have no test with 4f electrons held in the core, and in our tests on 54 other crystals with direct gaps over 1.2 eV, it missed the refractive index measured below the gap by 3% on average."}, "notes": ["Coordinates of k are in the reciprocal axes of the conventional cell.", "The remaining notes are on the crystal's structure and ground state.", "Nearly all the compounds of Po from which the hull is built are copies of like elements' compounds, so a missing competing phase is likelier than usual.", "Dy is calculated as trivalent, with its 4f electrons held in the core, so their moment and levels are left out. Its PAW file is pslibrary's, regenerated with an added f projector that was set by agreement with VASP.", "Without spin–orbit coupling, the gap in r²SCAN+rVV10 of a compound of Pb, Bi or Po can be far wider than the real one, as it is in PbTe and Bi₂Te₃."], "caution": "Some of these results are doubtful; see the notes after them.", "values": {"refractive_index_at_long_wavelengths": 3.3, "electronic_permittivity": 10.9, "refractive_index_at_589_nm": 4.31, "refractive_index_at_589_nm_by_polarisation": {"across c": 4.33, "along c": 4.27}, "birefringence_at_long_wavelengths": 0.053, "birefringence_at_589_nm": 0.055, "abbe_number": null, "onset_of_direct_absorption_at_1_per_μm_eV": 2.08, "onset_above_band_gap_eV": 1.31, "onset_of_direct_absorption_at_10_per_μm_eV": 2.33, "direct_absorption_at_589_nm_per_μm": 1.4, "efficiency_of_an_ideal_solar_cell_0.5_μm_thick_by_direct_absorption_percent": 7.3}, "structure": {"cell": {"a": 4.492, "c": 24.672}, "sites": [["Dy", "3a", 0, 0, 0], ["Tl", "3b", 0, 0, 0.5], ["Po", "6c", 0, 0, 0.2601]], "relaxed_in": "r²SCAN+rVV10", "starting_structure": "a guess, made by putting other elements into another crystal's structure, with its cell estimated from like compounds, by learned potentials and a fit to DFT's volumes"}, "ground_state": {"method": "r²SCAN+rVV10", "program": "our DFT code", "energy_above_hull_meV_per_atom": 0, "magnetic_order_without_4f_moments": "none"}, "notes_on_the_results": {"notes": ["Every transition is moved up by 0.06 eV, which makes the least direct gap 1.30 eV, as in HSE06. The band gap in HSE06 is 0.77 eV, and without phonons nothing is absorbed between the two.", "The transition across r²SCAN+rVV10's least direct gap, at the zone-boundary point k = (0, 0, 1.5), is weak: its Kane energy 2|p|²/m is 0.76 eV, as a mean over polarisations (0.00 across c and 2.3 along c). The first transition at that point whose mean Kane energy is 1 eV or more lies 0.85 eV higher.", "Direct absorption that is under 1 per μm, but can still matter in a thick piece, begins at the least direct gap of 1.30 eV.", "The polarisations' onsets lie close together: their spread, from where one reaches 1 per μm to where all do, is 0.06 eV.", "Up to 8 eV, the mean ε₂, smoothed by 0.1 eV, has peaks of 17 at 2.7 eV, 23 at 3.7 eV and 3.4 at 7.0 eV.", "Light of 589 nm lies above the direct gap, so the index there is the real part of a complex one, which we haven't tested and which can change fast with the wavelength. The mean index rises by 1.2482 from 656 to 486 nm, for an Abbe number of 2.7, which doesn't count, since the crystal absorbs at or near those wavelengths.", "Sunlight (AM1.5G) offers 56.1 mA/cm² above the band gap of 0.77 eV, of which a film 500 nm thick on a mirror, with no reflection at its front, absorbs 17.1 by direct transitions. With only the radiative loss of a perfect absorber with that gap, a film's efficiency would be 7.3%. With so indirect a gap a real film also absorbs with a phonon's help, as silicon does, and could be far more efficient.", "With Tl and Po, spin–orbit coupling could lower the edge by anything from almost nothing to about 1.2 eV, and no value from this spectrum is corrected for that. If p, d or f levels of Tl and Po form a band edge, spin–orbit coupling mixes them, which can brighten a weak or forbidden transition, though not one that parity forbids. The 4f electrons of Dy are held in the core, so every transition from or to them is missing, and the real crystal can absorb light below these onsets.", "Spin–orbit coupling, which is left out, may take much of so narrow a gap or invert it, which would make this spectrum's edge false.", "The onsets share the error of HSE06's gap. We have no test on a narrow gap among heavy atoms with 4f electrons in the core, and in our tests on 56 compounds of Tl, Pb or Bi, HSE06 without spin–orbit coupling missed the measured gap by 0.5 eV on average, and was usually too wide.", "The remaining notes are on the crystal's structure and ground state.", "A further run in VASP shows that spin–orbit coupling may open, close or invert a gap in the ground state."]}, "run_times": {"this_property": ["Our DFT code, HSE06 single point with band energies (4 atoms, 108 k-points, bands at 2 k-points): 55 s on 16 vCPUs (Intel Xeon).", "Our DFT code, r²SCAN+rVV10 single point with independent-particle optics, 2 runs (4 atoms, 256 k-points): 23 s (1 k-point for the optics, 13 empty bands) and 6.5 min (31 empty bands, k·p interpolation between the k-points) on 4 vCPUs (Intel Xeon).", "Together these used 42 vCPU-minutes."]}}